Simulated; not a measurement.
{"subject": "Segregation of Si to the coincidence interface of Al(111) with Ti-terminated TiN(111)", "series": ["Guests at the coincidence interface of Al(111) with Ti-terminated TiN(111), in which the guest changes", "Si at the interfaces of Al (fcc), in which the other material or the faces that meet changes"], "method": "Plane-wave PAW r²SCAN, at a cutoff of 510 eV, with no spin–orbit coupling, zero-point energy or entropy. The periodic cell has 161 sites and one guest for every 0.90 nm² of the interface, 10.2 Å from its images. Its size is fixed, and its second interface, whose atoms are held, is 13.9 Å away across the Al. The learned potential PET-MAD proposed forms at the interface from 66 starts. r²SCAN relaxed 8 of those forms, mostly the likeliest to be lowest. The perfect crystal, in a cell of 256 sites, was searched likewise. The starts had the guest both on sites and in holes, and an atom that it replaces goes to the perfect crystal. A guest beside a vacancy wasn't tried, and a large one may lie lower there. Nor was it tried on the sites of the TiN or inside that, where it may lie lower. Relaxations ran to 0.015 eV/Å, looser than the program's default, on 4 k-points with a Gaussian smearing of 0.25 eV. Each energy is a single point on 28 k-points, at a smearing of 0.15 eV, with a search for lower electronic states, extrapolated to no smearing. In those the program solves a few k-points and interpolates to the rest, which isn't its default, and the search's trials take a coarser mesh. The other cells' meshes are about as dense. The other methods are such single points on r²SCAN's lowest structures, scaled to their own volume of Al: PBEsol (480 eV, lengths × 1.0048) and RPBE (480 eV, lengths × 1.0177). Neighbours are an element's atoms up to 1.25 times as far as its nearest. A Bader charge is left out where the program warned that the basins are ill-defined. A segregation energy is a form's energy less that of the guest's lowest form in the perfect crystal, so a negative one means that the interface binds it. Whether the guest would dissolve or precipitate isn't tested.", "known_errors": "In our tests on 6 cases at interfaces, twice the area moved the lowest segregation energy by 0.04 eV on average (8% of the mean size, and at most 0.11 eV), and the change in the work of separation by 0.07 eV on average (8% of the mean size, and at most 0.18 eV). Harder searches on other potentials found a form over 0.05 eV lower, in the bulk or at the interface, in none of 20 random cases, and on the faces in 4 of 20. None of those tests had a compound wire or SiO2. ", "lab_check": "Too few measurements could be compared to pass or fail our segregation energies at interfaces. Against the only one, a loosely measured enthalpy at Al's interface with Al₂O₃, r²SCAN bound the guest too weakly, by 57% of the measured size.", "clean_interface": {"method": "r²SCAN", "surface_cells_of_wire_and_partner": [13, 12], "angle_between_their_shortest_lattice_vectors_deg": 16.1, "wire_strain_percent": 0, "partner_principal_strains_percent": [-1.7, -1.7], "wire_thickness_A": 13.9, "partner_thickness_A": 9.6, "wire_atoms_in_a_full_layer": 13, "wire_atoms_added_at_the_interface": -1, "wires_outer_layers": [{"atoms": 12, "spacing_from_the_partners_first_layer_A": 2.22}], "pairs_across_the_interface": {"Al-N": {"shortest_A": 3.73}, "Al-Ti": {"shortest_A": 2.75, "within_3.37_A": {"pairs_per_nm2": 40.1, "mean_A": 2.79}}}, "parted_face": "The faces keep the interface's own arrangement or number of atoms, so they aren't both perfect.", "work_of_adhesion_against_a_perfect_face_J_m2": 3.71, "work_of_parting_one_layer_within_the_wire_J_m2": 1.79, "found_by": "learned potentials' searches over translations and the number of the wire's atoms, with the lowest forms relaxed in r²SCAN. The orientation and termination were chosen, and the interface was kept sharp."}, "in_the_perfect_crystal": [{"form": "in place of Al", "r²SCAN": {"site_without_the_guest": {"neighbours": "12 Al at a mean 2.82 Å", "Voronoi_volume_A3": 15.9}, "guest_to_neighbours_A": {"Al": [2.81, 2.81, 2.81, 2.81, 2.81, 2.81, 2.81, 2.81, 2.81, 2.81, 2.81, 2.81]}, "guest_Voronoi_volume_A3": 15.7, "largest_move_of_the_host_A": 0.02, "guest_Bader_charge_e": -1.61, "guest_Hirshfeld_moment_muB": 0.0}, "PBEsol": {"guest_Hirshfeld_moment_muB": 0.0}, "RPBE": {"guest_Hirshfeld_moment_muB": 0.0}}], "at_the_interface": [{"form": "in place of Al, 1.1 Å from the plane (the roomiest site)", "such_places_per_nm2": 3.34, "r²SCAN": {"site_without_the_guest": {"neighbours": "7 Al at a mean 2.89 Å and 3 Ti at a mean 2.78 Å", "Voronoi_volume_A3": 17.5}, "guest_to_neighbours_A": {"Al": [2.53, 2.9, 2.9, 2.91, 2.93, 2.96, 2.96], "Ti": [2.63, 2.63, 2.63]}, "guest_Voronoi_volume_A3": 16.6, "largest_move_of_the_host_A": 0.26, "guest_Hirshfeld_moment_muB": 0.0, "segregation_energy_eV": -0.63}, "PBEsol": {"guest_Hirshfeld_moment_muB": 0.0}, "RPBE": {"guest_Hirshfeld_moment_muB": 0.0}}, {"form": "in place of Al, 1.1 Å from the plane", "such_places_per_nm2": 3.34, "r²SCAN": {"site_without_the_guest": {"neighbours": "8 Al at a mean 2.91 Å and 3 Ti at a mean 2.79 Å", "Voronoi_volume_A3": 17.2}, "guest_to_neighbours_A": {"Al": [2.55, 2.82, 2.86, 2.9, 2.96, 2.97, 3.07], "Ti": [2.63, 2.63, 2.67]}, "guest_Voronoi_volume_A3": 16.6, "largest_move_of_the_host_A": 0.29, "guest_Hirshfeld_moment_muB": 0.0, "segregation_energy_eV": -0.48}}, {"form": "in place of Al, 1.1 Å from the plane", "such_places_per_nm2": 3.34, "r²SCAN": {"site_without_the_guest": {"neighbours": "9 Al at a mean 2.92 Å and 3 Ti at a mean 2.81 Å", "Voronoi_volume_A3": 17.0}, "guest_to_neighbours_A": {"Al": [2.63, 2.87, 2.87, 2.88, 2.91, 2.97, 3.06, 3.12], "Ti": [2.65, 2.67, 2.69]}, "guest_Voronoi_volume_A3": 16.6, "largest_move_of_the_host_A": 0.25, "guest_Hirshfeld_moment_muB": 0.0, "segregation_energy_eV": -0.37}}, {"form": "in place of Al, 3.6 Å from the plane", "such_places_per_nm2": 3.34, "r²SCAN": {"site_without_the_guest": {"neighbours": "10 Al at a mean 2.79 Å", "Voronoi_volume_A3": 16.5}, "guest_to_neighbours_A": {"Al": [2.57, 2.69, 2.7, 2.74, 2.78, 2.78, 2.8, 2.81, 2.84, 2.84]}, "guest_Voronoi_volume_A3": 16.0, "largest_move_of_the_host_A": 0.15, "guest_Hirshfeld_moment_muB": 0.0, "segregation_energy_eV": -0.32}}, {"form": "in place of Al, 1.1 Å from the plane", "such_places_per_nm2": 3.34, "r²SCAN": {"site_without_the_guest": {"neighbours": "9 Al at a mean 2.94 Å and 3 Ti at a mean 2.80 Å", "Voronoi_volume_A3": 17.2}, "guest_to_neighbours_A": {"Al": [2.62, 2.89, 2.9, 2.92, 2.94, 2.98, 3.06, 3.1], "Ti": [2.64, 2.67, 2.7]}, "guest_Voronoi_volume_A3": 16.7, "largest_move_of_the_host_A": 0.25, "guest_Hirshfeld_moment_muB": 0.0, "segregation_energy_eV": -0.3}}, {"form": "in place of Al, 3.5 Å from the plane", "such_places_per_nm2": 3.34, "r²SCAN": {"site_without_the_guest": {"neighbours": "11 Al at a mean 2.83 Å", "Voronoi_volume_A3": 16.5}, "guest_to_neighbours_A": {"Al": [2.6, 2.69, 2.77, 2.77, 2.77, 2.77, 2.78, 2.78, 2.82, 2.89]}, "guest_Voronoi_volume_A3": 16.1, "largest_move_of_the_host_A": 0.2, "guest_Hirshfeld_moment_muB": 0.0, "segregation_energy_eV": -0.21}}, {"form": "in place of Al, 3.5 Å from the plane (the tightest site)", "such_places_per_nm2": 1.11, "r²SCAN": {"site_without_the_guest": {"neighbours": "12 Al at a mean 2.85 Å", "Voronoi_volume_A3": 16.3}, "guest_to_neighbours_A": {"Al": [2.74, 2.74, 2.75, 2.84, 2.85, 2.85, 2.86, 2.86, 2.87, 2.87, 2.87, 2.88]}, "guest_Voronoi_volume_A3": 16.0, "largest_move_of_the_host_A": 0.08, "guest_Bader_charge_e": -1.52, "guest_Hirshfeld_moment_muB": 0.0, "segregation_energy_eV": -0.1}}], "lowest_form": {"segregation_energy_eV": {"r²SCAN": -0.63, "PBEsol": -0.5, "RPBE": -0.5}, "agreement": "The methods agree on the sign. In r²SCAN, PBEsol and RPBE the interface binds the guest. They span 0.13 eV, or 21% of the largest."}, "cohesion": {"method": "The cell is parted between its two materials by 13 Å of vacuum, with a dipole correction, and relaxed. The change in the work of separation is the guest's energy on the faces less that in its lowest form at the interface (Rice and Wang's measure), so a positive one strengthens it and a negative one embrittles it. This is ideal brittle parting, with no plasticity, and it matters only as far as the guest gathers there. r²SCAN relaxed 10 of the potential's forms on the faces. Some places that would also draw an added Al atom out of the perfect crystal aren't counted for an added guest. The two materials stay joined at the cell's second interface.", "lab_check": "This sort missed its lab check, of the sign of a guest's effect on adhesion. With the guest in the lowest form that counted on either face, r²SCAN (in some cases r²SCAN+rVV10) had the right sign in 12 of 13 cases where it lowers a measured adhesion, and in 6 of 11 where it raises one (3 of 11 before we found values on oxides' faces unsound, and stopped counting them). With the guest kept on the wire's face those were 9 of 13 and 9 of 11. Most of the measurements are loose, and a bare face can be far more reactive than a real one.", "doubts": ["Some of these results are doubtful; see the notes after them."], "with_the_guest_on_the_face_of_the_wire": {"form": "in place of Al, 0.2 Å beneath the outermost plane of the face of Al", "r²SCAN": {"site_without_the_guest": {"neighbours": "8 Al at a mean 2.83 Å"}, "guest_to_neighbours_A": {"Al": [2.7, 2.71, 2.71, 2.73, 2.77, 2.81, 2.82, 2.89]}, "largest_move_of_the_host_A": 0.06, "guest_Hirshfeld_moment_muB": 0.0, "change_in_work_function_eV": 0.01, "segregation_energy_eV": -0.25}, "PBEsol": {"guest_Hirshfeld_moment_muB": 0.0}, "RPBE": {"guest_Hirshfeld_moment_muB": 0.0}, "change_in_work_of_separation_eV_per_guest": {"r²SCAN": 0.38, "PBEsol": 0.35, "RPBE": 0.31}, "at_this_coverage": {"r²SCAN": {"J_m2": 0.07, "percent_of_the_clean_work": 1.6}}, "agreement": "The methods agree on the sign. In r²SCAN, PBEsol and RPBE it raises the work of this parting, which isn't the easiest. They span 0.07 eV, or 18% of the largest."}, "with_the_guest_on_the_face_of_the_other_material": {"form": "added, 1.9 Å beyond the outermost plane of the face of TiN", "r²SCAN": {"guest_to_neighbours_A": {"Ti": [2.52, 2.52, 2.52]}, "largest_move_of_the_host_A": 0.06, "guest_Bader_charge_e": -1.16, "guest_Hirshfeld_moment_muB": 0.05, "change_in_work_function_eV": 0.14, "segregation_energy_eV": -0.97}, "PBEsol": {"guest_Hirshfeld_moment_muB": 0.0}, "RPBE": {"guest_Hirshfeld_moment_muB": 0.03}, "change_in_work_of_separation_eV_per_guest": {"r²SCAN": -0.34, "PBEsol": -0.27, "RPBE": -0.39}, "at_this_coverage": {"r²SCAN": {"J_m2": -0.06, "percent_of_the_clean_work": -1.5}}, "agreement": "The methods agree on the sign. In r²SCAN, PBEsol and RPBE it lowers the work of separation of the interface. They span 0.12 eV, or 31% of the largest."}, "notes_on_the_results": {"doubts": ["Relaxed again without the guest, the host of the form on the Al ends in another form, 1.62 eV below the clean parted cell in r²SCAN. The guest's energies there count from that host. If it takes that form only once the guest has gone, they're too high by as much.", "In r²SCAN, PBEsol and RPBE, on the faces, the cell without the guest is magnetic, and the guest can change its moments.", "The clean Al parts more easily within itself, so this isn't where the joint would break, and its own atoms may also gain by staying on the other face.", "So its faces are metastable, and the value of a guest that disturbs them is unsure by up to about 1.6 eV."]}}, "structure": {"about": "The lowest form at the interface, relaxed in r²SCAN, in Å, from the guest outwards. The interface is normal to z.", "cell": [[9.887, 2.446, 0.0], [-7.062, 7.339, 0.0], [0.0, 0.0, 23.501]], "atoms": "Si 0.00 0.00 0.00; Al 0.35 -0.01 -2.50; Ti 1.62 0.39 2.04; Ti -1.18 1.21 2.02; Ti -0.49 -1.63 2.01; Al 2.76 -0.86 -0.19; Al 2.14 1.95 -0.17; Al -2.77 0.88 -0.21; Al 0.58 -2.86 -0.22; Al -2.18 -1.99 -0.23; Al -0.65 2.89 -0.18; N 0.46 1.62 3.19; N 1.15 -1.24 3.19; N -1.66 -0.41 3.18; Al -2.49 -0.08 -2.66; Al -1.06 -2.49 -2.62; Al -1.13 2.40 -2.71; Ti 2.33 -2.46 2.01; Ti 0.94 3.26 2.03; Ti -3.32 -0.81 2.02; Al 1.81 -2.43 -2.58; Al 1.70 2.48 -2.69; Al 3.18 0.06 -2.64; Ti -0.02 -0.01 4.41; N 3.28 0.80 3.19; N -2.37 2.44 3.18; N -0.96 -3.28 3.18; Ti 4.45 -0.42 2.02; Ti 3.75 2.44 2.02; Ti -1.90 4.07 2.02; Ti -4.01 2.04 2.00; Al 1.43 4.84 -0.20; Al 3.53 -3.61 -0.22; Al 4.94 1.16 -0.21; Al -1.06 0.79 -4.92; Al 0.36 -1.64 -4.89; Al -3.92 2.38 -2.55; Al 1.76 0.79 -4.91; Ti 2.10 2.02 4.40; Ti 2.81 -0.83 4.40; Ti -0.72 2.85 4.40; Ti 0.69 -2.87 4.40; Ti -2.84 0.81 4.40; Ti -2.14 -2.05 4.40; N 3.98 -2.05 3.18; N 2.58 3.66 3.19; N -0.25 4.48 3.18; N -4.49 0.40 3.18; Al -2.48 -1.66 -4.95; Al 4.56 -2.46 -2.60; Al -5.61 1.58 -0.22; Al 5.67 -1.62 -0.22; N 1.62 0.39 5.67; N -0.50 -1.65 5.66; N -1.20 1.22 5.67; Al -5.33 0.01 -2.60; Al 0.34 3.27 -4.95; Al 3.18 -1.65 -4.91; Al -3.89 0.80 -4.91; Al -2.50 3.25 -4.92; Al -1.05 -4.08 -4.91; Al 5.98 -0.02 -2.58; N 0.93 3.25 5.67; Al 1.76 -4.09 -4.87; N 2.33 -2.46 5.67; N -3.32 -0.83 5.66; Ti 4.93 1.21 4.40; Ti 1.40 4.88 4.40; Ti -3.55 3.66 4.40; Al 4.60 0.80 -4.93; N 6.10 -0.01 3.17; N -5.20 3.25 3.19; Ti 1.14 -1.24 6.94; Ti 0.45 1.61 6.94; Ti -1.67 -0.42 6.94; N 4.45 -0.43 5.66; N 3.75 2.43 5.66; N -1.90 4.07 5.66; N -4.02 2.03 5.67; Ti 5.63 -1.64 4.39; Al -1.03 -0.85 -7.23; Ti -5.67 1.62 4.40; Al 0.38 1.61 -7.21; Al 1.81 -0.84 -7.21; Al -6.76 2.46 -2.55; Ti 7.29 -1.23 2.01; Ti -6.84 2.84 2.01; Ti 3.26 0.79 6.94; Ti -2.37 2.44 6.94; Ti -0.96 -3.28 6.93; Al -2.46 1.61 -7.21; Al 6.00 -1.64 -4.94; Al 0.39 -3.28 -7.22; Al 3.21 1.62 -7.22; Al 7.33 -2.46 -2.62; N -0.06 -0.01 8.17; Ti 2.57 3.64 6.94; Ti 3.97 -2.06 6.93; Ti -0.25 4.47 6.94; Al -3.86 -0.82 -7.25; Ti -4.50 0.39 6.93; Al -2.44 -3.29 -7.25; Al -6.70 0.82 -4.91; Al -1.05 4.06 -7.24; Al 1.80 4.07 -7.22; Al 3.20 -3.28 -7.23; Al 4.62 -0.84 -7.25; N -2.16 -2.04 8.12; N 2.79 -0.85 8.15; N 2.11 1.98 8.17; N 0.66 -2.87 8.16; N -2.86 0.81 8.15; N -0.71 2.86 8.17; Al -5.27 1.62 -7.23; Ti 6.10 -0.02 6.92; Ti -5.20 3.24 6.94; N 7.28 -1.24 5.66; N -6.84 2.84 5.67; Ti 1.58 0.31 9.30; Ti -1.25 1.28 9.30; Ti -0.56 -1.65 9.33; Al 0.46 -0.04 -9.48; N 4.91 1.18 8.12; N 1.40 4.88 8.15; N 3.52 -3.67 8.16; Al -1.04 2.38 -9.49; Al -2.40 -0.04 -9.54; Ti 1.01 3.25 9.30; Ti 2.30 -2.49 9.32; Al -0.97 -2.47 -9.56; Ti -3.37 -0.82 9.30; Al 1.80 2.47 -9.48; N 5.65 -1.64 8.12; Al 1.84 -2.48 -9.54; N -5.67 1.59 8.16; Al 3.24 0.00 -9.53; Ti -2.58 -3.65 9.30; Ti 4.46 -0.47 9.30; Ti 3.77 2.37 9.33; Ti -4.03 2.06 9.32; Al -3.85 2.41 -9.55; Al 4.63 -2.50 -9.56; Al -5.27 0.01 -9.57; Ti 5.19 -3.23 9.33; Al 6.06 -0.02 -9.55; Al 0.80 -1.55 11.61; Al -0.81 0.55 -11.75; Ti -6.82 2.82 9.32; Al -6.67 2.45 -9.55; Al 1.99 1.06 -11.75; Al -2.36 -1.70 11.62; Al 0.15 3.23 -11.75; Al -2.47 2.88 11.61; Al 3.45 -1.65 11.60; Al -3.88 0.65 11.60; Al -1.05 -3.94 11.60; Al 7.45 -2.47 -9.54; Al 4.71 0.84 11.62; Al -5.21 3.24 11.58; Al 6.04 -1.65 11.62; Al -6.88 1.05 11.61"}, "run_times": ["relaxations with the learned potential PET-MAD, which propose the guest's sites, 3 runs (161 to 256 atoms): 331 to 810 s each on 16 vCPUs (AMD EPYC, Intel Xeon).", "r²SCAN relaxation, 15 runs (161 to 257 atoms): 116 to 592 s each on 8 vCPUs (AMD EPYC, Intel Xeon).", "r²SCAN single point, with a search for lower electronic states, in the DFT code, 2 runs (256 atoms): 166 to 291 s each on 32 vCPUs (AMD EPYC, Intel Xeon).", "PBEsol stresses of the perfect crystal, for its lattice, in the DFT code (1 atoms): 4 s on 16 vCPUs (AMD EPYC).", "PBEsol single point, with a search for lower electronic states, in the DFT code, 9 runs (161 to 256 atoms): 17 to 80 s each on one H100.", "RPBE stresses of the perfect crystal, for its lattice, in the DFT code (1 atoms): 4 s on 16 vCPUs (AMD EPYC).", "RPBE single point, with a search for lower electronic states, in the DFT code, 9 runs (161 to 256 atoms): 18 to 91 s each on one H100.", "r²SCAN single point, with a search for lower electronic states, in the DFT code, 2 runs (161 atoms): 36 to 109 s each on one H200.", "r²SCAN single point, with a search for lower electronic states, in the DFT code, 7 runs (161 atoms): 553 to 1,393 s each on 16 vCPUs (AMD EPYC, Intel Xeon).", "PBEsol single point, with a search for lower electronic states, in the DFT code (161 atoms): 537 s on 16 vCPUs (Intel Xeon).", "RPBE single point, with a search for lower electronic states, in the DFT code (161 atoms): 276 s on 16 vCPUs (Intel Xeon).", "r²SCAN relaxation, in which at least one calculation stopped for want of memory: 230 s on 8 vCPUs (AMD EPYC).", "r²SCAN relaxation (161 atoms): 27 s on one H200.", "r²SCAN relaxation, 19 runs (161 to 162 atoms): 17 to 49 s each on one H100.", "r²SCAN single point, with a search for lower electronic states, in the DFT code, 5 runs (161 to 162 atoms): 137 to 191 s each on one H100."]}